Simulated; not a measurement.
{"formula": "PtSi4P4", "space_group": "P1", "property": "band gap", "method": {"name": "HSE06, without phonons or spin–orbit coupling, but for the values that name the coupling", "program": "dft", "known_error": "In our tests on nine compounds of Pd, Pt or Ir without moments, none an oxide, fluoride or chloride, HSE06 missed the measured gap by 0.3 eV on average, either way."}, "notes": ["HSE06's band edges were sought on its k-mesh, at points where the ground state's bands lie at or near their edges, and where its own levels pointed to a narrower gap. So a place that symmetry doesn't fix is usually taken from those bands, and is only rough.", "The change that spin–orbit coupling makes to the gap is from HSE06 made self-consistent with it.", "Coordinates of k are in the reciprocal axes of the conventional cell."], "values": {"band_gap_eV": 0.35, "gap_type": "indirect", "valence_top_at": "near k = (0.34, 0.36, −0.37)", "conduction_bottom_at": "near k = (0.01, 0.49, 0.11)", "least_direct_gap_eV": 0.73, "least_direct_gap_at": "near k = (0.12, 0.45, 0.23)", "band_gap_with_spin_orbit_eV": 0.31, "least_direct_gap_with_spin_orbit_eV": 0.7}, "structure": {"cell": {"a": 5.107, "b": 5.941, "c": 6.143, "alpha": 88.74, "beta": 72.29, "gamma": 66.12}, "sites": [["Pt", "1a", 0, 0, 0], ["Si", "1a", 0.2835, 0.3733, 0.386], ["Si", "1a", 0.4351, 0.6349, 0.8304], ["Si", "1a", 0.7073, 0.7799, 0.205], ["Si", "1a", 0.893, 0.0128, 0.6519], ["P", "1a", 0.2026, 0.0402, 0.3008], ["P", "1a", 0.4146, 0.2989, 0.7029], ["P", "1a", 0.6495, 0.4325, 0.0975], ["P", "1a", 0.8164, 0.687, 0.5401]], "relaxed_in": "r²SCAN", "starting_structure": "a calculated one from the Alexandria database"}, "ground_state": {"method": "r²SCAN", "program": "dft", "energy_above_hull_meV_per_atom": 79, "band_gap_eV": 0.06, "band_gap_with_spin_orbit_eV": 0.0, "magnetic_order": "none"}, "run_times": {"this_property": ["HSE06 single point with band energies, 9 runs (9 atoms): from 14 s (48 k-points, bands at 15 k-points) to 23 s (96 k-points, bands at 15 k-points) on 16 vCPUs (AMD EPYC), summing to 2.8 min.", "HSE06+SOC single point with band energies, 3 runs (9 atoms, 60 k-points): from 97 s (bands at 3 k-points) to 2.4 min (bands at 14 k-points) on 16 vCPUs (AMD EPYC), summing to 6.2 min.", "Together these used 2.4 vCPU-hours."]}}